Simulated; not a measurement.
{"formula": "Ti4CrMn5", "space_group": "P4/mmm", "property": "magnetic moments under pressure", "method": {"name": "r²SCAN, from cells of slightly less and more volume with the shape and atoms relaxed, at 0 K", "program": "dft", "known_error": "In our tests of r²SCAN on three strongly magnetic metals, the net moment's fall with pressure was within 12% of the measured one in two of them, but three times too small in YFe₂, and in 29 crystals whose d ln m/d ln V was 1 or more, another meta-GGA found no magnetic order in half, and typically differed by a factor of two in the rest."}, "notes": ["The remaining notes are on the crystal's structure and ground state.", "r²SCAN puts the magnetic metals Cr, Fe and Co too low in energy beside many of their compounds, so one that has been made can seem unstable, most of all where that element is among its competing phases.", "r²SCAN can give a metal moments that are too large, or that the real one lacks, and can choose the wrong order.", "r²SCAN's large moments on Mn made several metals' volumes over 5% too large in our tests."], "caution": "Some of these results are doubtful; see the notes after them.", "values": {"log_moment_slope_with_log_volume": null, "hydrostatic_bulk_modulus_GPa": null}, "structure": {"cell": {"a": 3.015, "c": 15.341}, "sites": [["Ti", "2g", 0, 0, 0.2042], ["Ti", "2g", 0, 0, 0.3961], ["Cr", "1a", 0, 0, 0], ["Mn", "1d", 0.5, 0.5, 0.5], ["Mn", "2h", 0.5, 0.5, 0.0975], ["Mn", "2h", 0.5, 0.5, 0.3001]], "relaxed_in": "r²SCAN", "starting_structure": "a calculated one from the Alexandria database"}, "ground_state": {"method": "r²SCAN", "program": "dft", "energy_above_hull_meV_per_atom": 11, "magnetic_order": "ferrimagnetic"}, "notes_on_the_results": {"notes": ["Under pressure the cell's shape doesn't follow smoothly, so the numbers that follow may be far off, and don't count as results. With 2% less and more volume (steps of 0.02 in ln V), and the shape and atoms relaxed, in the same magnetic order, the pressure changes by +1.08 and −0.67 GPa, which is a bulk modulus of 43.7 GPa. Each 1% of volume changes a by 0.24% and c by 0.52%. The integral of the spin density's size, which is 2.05 μB per atom, changes by −7.01% when squeezed and by +7.14% when stretched, so d ln m/d ln V is 3.54. The net moment changes by −0.434 and +0.527 μB per formula unit.", "Its elastic constants didn't settle whether the structure is mechanically stable, and these results are for it with its symmetry kept."]}, "run_times": {"this_property": ["r²SCAN relaxation in a fixed cell, 7 runs (10 atoms, 676 k-points, spin-polarised): from 32 s to 53 s (both of those: 4 steps) on 16 vCPUs, summing to 4.9 min."]}}